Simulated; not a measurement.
{"formula": "MgFe5", "space_group": "F-43m", "property": "Bader charges", "method": {"name": "r²SCAN, with Bader's analysis of the density", "program": "our DFT code", "known_error": "In our tests on over 100 crystals, our DFT code's and VASP's mean charges of an element differed by 0.01 e in the median, and by about 0.3 e at most, in perchlorates, where our DFT code's match a calculation with all the electrons."}, "notes": ["Sites are numbered by element in the order of the structure's list, and are given only where an element's atoms differ by 0.05 e or more.", "A Bader charge is not an oxidation state: in a salt it's usually smaller, and in an alloy it also counts how the atoms share the space.", "Our own script averages the atoms' charges, and gives any maximum of the density on a bond between two like atoms of a non-metal or metalloid to those atoms.", "Electrons between the atoms, as in an electride, count as an atom's unless the density has a maximum there.", "The remaining notes are on the crystal's structure and ground state.", "r²SCAN puts the magnetic metals Cr, Fe and Co too low in energy beside many of their compounds, so one that has been made can seem unstable, most of all where that element is among its competing phases.", "r²SCAN can give a metal moments that are too large, or that the real one lacks, and can choose the wrong order."], "structure": {"cell": {"a": 6.825}, "sites": [["Mg", "4a", 0, 0, 0], ["Fe", "4c", 0.25, 0.25, 0.25], ["Fe", "16e", 0.624, 0.624, 0.624]], "relaxed_in": "r²SCAN", "starting_structure": "a calculated one from the Alexandria database"}, "values": {"mean_charges_e": {"Mg": 1.59, "Fe": -0.32}, "charges_of_unlike_sites_e": {"Fe1": 0.05, "Fe2": -0.41}, "mean_basin_volumes_Å3": {"Mg": 5.4, "Fe": 14.8}}, "ground_state": {"method": "r²SCAN", "program": "our DFT code", "energy_above_hull_meV_per_atom": 194, "magnetic_order": "ferromagnetic"}, "run_times": {"this_property": ["Our DFT code, r²SCAN single point with Bader charges (6 atoms, 10×10×10 k-mesh, spin-polarised): 64 s on 4 vCPUs (Intel Xeon)."]}}